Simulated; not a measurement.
{"material": "amorphous Sn₇₂Al₂₈ oxide", "family": "amorphous oxide semiconductors", "design": {"base": "Sn", "second": "Al", "second_percent": 28, "third": null, "third_percent": 0, "fourth": null, "fourth_percent": 0}, "nominal_atomic_percent": {"Al": 9.79, "O": 65.03, "Sn": 25.17}, "method": "One cell of this glass, which learned potentials quenched from the melt and DFT then relaxed. One cell's values scatter about the glass's. Springs kept the hot anions from pairing. So fast a quench leaves more disorder than a real glass has, and the composition may really crystallise or unmix. VASP then calculated the cells in r²SCAN+rVV10 at one k-point, without spin. A cell counts as relaxed if no force is over 0.15 eV/Å. A learned potential proposes how the ions follow a strain or a field, and directions in which it slides are pinned. That can leave one cell's modulus a fifth too high. The moduli are Voigt's averages, an upper bound. Neighbours are counted within 1.32 times the cation's usual distance to its three nearest anions, and their means are over the cations. The mean bond length averages each kind of bond's median. The formation energy is from the elements' crystals and molecules, whose runs had their own cutoff and k-meshes, with no correction. The electrons' responses are plain r²SCAN's. ε∞ is from our DFT code, by perturbation theory on a 3×3×3 mesh, with the cells as VASP had relaxed them. The ions' part of κ is VASP's, with Born charges from a finite field at one k-point. The spectrum is VASP's, of independent electrons on a 3×3×3 mesh, with the empty bands raised by HSE06's shift. Tauc's line is fitted where α is 30,000 to 200,000 per cm, and no gap is given where it ends well below the cells' lowest transitions. The index is at 633 nm, from our DFT code's ε∞, with that spectrum's dispersion.", "check_against_measurements": {"summary": "Against measurements on dense films and bulk glasses of oxides and oxynitrides, this method's mean error, and its root-mean-square error in a change, were: density 1% low and 5% (45 cases); Young's modulus 18% low and 21% (29 cases); index 1% high and 3% (34 cases); dielectric constant κ 3% low and 37% (76 cases); Tauc gap 13% low and 23% (31 cases, and 1 with no value). Over amorphous materials of all sorts, they were 1% high and 2% for 50 bond lengths, and 1% high and 13% for 53 coordination numbers. No formation energy or thermal conductivity was compared. Those cases had ε∞ from VASP's finite field at one k-point, so the index and κ with our DFT code's ε∞ haven't been compared with measurements.", "properties": {"density": {"bar": "met", "least_change_taken_as_resolved": "12%"}, "Young's modulus": {"bar": "missed, with an error in a change of 21% (23% among films), against a bar of 11% and 64% for predicting no change", "least_change_taken_as_resolved": "26%"}, "refractive index": {"bar": "missed, with an error in a change of 4.1% among films, against a bar of 3.5% and 19% for predicting no change", "least_change_taken_as_resolved": "7%"}, "dielectric constant κ": {"bar": "missed, with an error in a change of 37% (45% among films), against a bar of 15% and 90% for predicting no change", "least_change_taken_as_resolved": "57%"}, "mean bond length": {"bar": "missed, with an error in a change of 2.7% among films, against a bar of 2% and 22% for predicting no change", "least_change_taken_as_resolved": "4%"}, "mean coordination number": {"bar": "missed, with an error in a change of 13% (15% among films), against a bar of 10% and 69% for predicting no change", "least_change_taken_as_resolved": "17%"}}}, "atoms_in_the_cell": {"Al": 10, "O": 65, "Sn": 25}, "density_g_per_cm3": 5.814, "youngs_modulus_gpa": 133.677, "mean_coordination": 5.514, "mean_bond_length_angstrom": 2.009, "formation_energy_ev_per_atom": -2.08, "static_dielectric_constant": 12.58, "refractive_index": 2.024, "bulk_modulus_gpa": 104.694, "shear_modulus_gpa": 51.926, "electronic_dielectric_constant": 3.933, "hse06_gap_between_levels_at_gamma_ev": 2.661, "failures": [], "structure_from_the_learned_potential": {"cubic_cell_side_angstrom": 10.716, "positions_angstrom": {"Al": [[2.399, 10.27, 9.643], [5.566, 1.124, 1.58], [9.375, 7.757, 1.876], [4.926, 4.65, 9.281], [3.873, 4.403, 4.607], [7.223, 2.706, 10.399], [7.12, 5.29, 0.597], [9.702, 3.056, 8.314], [10.231, 2.212, 0.167], [9.679, 5.419, 3.777]], "O": [[5.418, 1.774, 7.848], [10.564, 1.556, 9.256], [9.76, 3.778, 10.068], [2.885, 4.277, 2.899], [2.468, 6.625, 7.641], [9.239, 9.496, 9.494], [10.529, 3.909, 4.278], [7.21, 2.066, 5.52], [1.389, 9.93, 8.198], [0.571, 3.824, 7.616], [4.168, 2.717, 5.245], [0.012, 8.443, 3.033], [6.858, 8.328, 10.196], [3.341, 3.783, 8.671], [3.036, 6.953, 3.515], [9.414, 1.416, 3.854], [8.251, 9.638, 4.638], [8.621, 6.98, 3.33], [1.663, 2.177, 3.946], [3.304, 9.363, 2.117], [7.188, 6.336, 5.75], [6.583, 4.399, 9.89], [10.645, 10.269, 5.953], [8.703, 4.189, 7.169], [8.394, 9.254, 1.795], [1.164, 8.112, 5.63], [2.249, 4.613, 5.488], [5.995, 10.145, 1.294], [5.086, 10.54, 3.994], [1.41, 10.006, 0.277], [5.564, 1.969, 0.052], [1.867, 1.599, 6.575], [1.462, 2.551, 0.772], [3.98, 9.363, 9.519], [3.118, 1.187, 9.399], [5.21, 4.966, 3.386], [8.079, 4.551, 3.728], [7.419, 3.654, 1.294], [10.079, 6.295, 5.298], [2.483, 10.328, 4.374], [9.941, 1.93, 6.761], [10.009, 2.738, 1.823], [7.973, 2.411, 8.763], [4.141, 4.364, 0.286], [8.547, 6.322, 0.744], [5.769, 6.366, 1.167], [5.917, 8.054, 3.542], [3.954, 1.664, 2.047], [7.516, 6.686, 8.252], [10.41, 6.124, 8.728], [3.632, 8.42, 5.838], [8.425, 1.356, 0.355], [4.818, 6.431, 9.019], [5.947, 8.656, 7.331], [1.53, 5.175, 10.529], [9.251, 8.126, 6.903], [6.796, 10.577, 9.134], [4.46, 5.877, 5.648], [3.756, 0.116, 6.887], [8.371, 10.567, 7.262], [5.606, 4.454, 7.526], [3.247, 7.19, 0.685], [6.855, 1.288, 2.776], [10.693, 5.313, 2.223], [0.039, 7.576, 0.701]], "Sn": [[6.765, 6.182, 3.84], [2.536, 6.656, 5.666], [3.9, 5.685, 1.893], [3.371, 2.52, 0.177], [5.73, 6.518, 7.135], [8.749, 0.766, 5.533], [0.773, 3.019, 5.731], [9.993, 8.421, 4.98], [10.329, 5.632, 0.088], [3.547, 2.193, 7.374], [5.163, 10.383, 8.154], [3.479, 1.269, 3.975], [1.611, 5.203, 8.581], [7.767, 10.16, 0.116], [3.974, 8.8, 3.884], [10.219, 10.715, 8.082], [6.916, 9.859, 3.165], [1.602, 8.529, 1.561], [8.288, 2.708, 2.875], [0.992, 3.519, 2.57], [9.109, 6.113, 7.119], [6.959, 3.04, 7.186], [7.787, 8.735, 8.231], [4.964, 7.825, 10.503], [2.024, 9.869, 6.254]]}}, "structure_relaxed_by_dft": {"cubic_cell_side_angstrom": 10.69, "positions_angstrom": {"Al": [[2.393, 10.247, 9.622], [5.54, 1.109, 1.548], [9.352, 7.738, 1.875], [4.922, 4.651, 9.259], [3.864, 4.387, 4.594], [7.211, 2.697, 10.369], [7.103, 5.275, 0.6], [9.683, 3.046, 8.303], [10.21, 2.198, 0.175], [9.658, 5.405, 3.775]], "O": [[5.423, 1.763, 7.794], [10.539, 1.552, 9.234], [9.734, 3.769, 10.05], [2.866, 4.265, 2.893], [2.476, 6.617, 7.63], [9.228, 9.461, 9.474], [10.473, 3.877, 4.271], [7.224, 2.095, 5.467], [1.384, 9.892, 8.184], [0.578, 3.816, 7.61], [4.164, 2.704, 5.227], [0.016, 8.445, 3.027], [6.857, 8.295, 10.174], [3.346, 3.767, 8.66], [3.004, 6.937, 3.497], [9.377, 1.353, 3.808], [8.211, 9.598, 4.642], [8.613, 6.974, 3.343], [1.656, 2.166, 3.939], [3.322, 9.353, 2.103], [7.165, 6.318, 5.737], [6.574, 4.389, 9.863], [10.616, 10.251, 5.934], [8.691, 4.183, 7.15], [8.372, 9.234, 1.801], [1.152, 8.094, 5.622], [2.236, 4.59, 5.479], [5.963, 10.101, 1.277], [5.074, 10.517, 4.011], [1.403, 10.014, 0.292], [5.545, 1.962, 0.027], [1.863, 1.589, 6.558], [1.451, 2.528, 0.766], [3.971, 9.344, 9.493], [3.11, 1.184, 9.359], [5.19, 4.947, 3.378], [8.051, 4.551, 3.708], [7.397, 3.64, 1.293], [10.075, 6.267, 5.293], [2.456, 10.29, 4.351], [9.917, 1.93, 6.743], [9.972, 2.742, 1.825], [7.956, 2.402, 8.733], [4.137, 4.361, 0.29], [8.528, 6.308, 0.762], [5.762, 6.352, 1.18], [5.898, 8.029, 3.521], [3.938, 1.659, 2.029], [7.5, 6.666, 8.235], [10.397, 6.121, 8.716], [3.628, 8.393, 5.831], [8.412, 1.348, 0.35], [4.811, 6.431, 9.01], [5.939, 8.645, 7.291], [1.539, 5.152, 10.522], [9.238, 8.113, 6.888], [6.768, 10.553, 9.126], [4.44, 5.86, 5.63], [3.746, 0.11, 6.854], [8.336, 10.548, 7.249], [5.59, 4.45, 7.501], [3.228, 7.18, 0.684], [6.825, 1.272, 2.75], [10.682, 5.31, 2.231], [0.046, 7.565, 0.704]], "Sn": [[6.745, 6.167, 3.826], [2.517, 6.637, 5.652], [3.882, 5.671, 1.887], [3.358, 2.522, 0.158], [5.702, 6.518, 7.116], [8.739, 0.754, 5.516], [0.762, 3.011, 5.726], [9.958, 8.397, 4.962], [10.31, 5.622, 0.096], [3.551, 2.193, 7.338], [5.152, 10.36, 8.124], [3.466, 1.255, 3.956], [1.619, 5.197, 8.573], [7.756, 10.128, 0.116], [3.964, 8.772, 3.88], [10.191, 10.68, 8.071], [6.89, 9.838, 3.162], [1.601, 8.532, 1.569], [8.254, 2.695, 2.888], [0.984, 3.501, 2.565], [9.096, 6.102, 7.107], [6.95, 3.043, 7.153], [7.769, 8.712, 8.211], [4.959, 7.827, 10.5], [2.014, 9.85, 6.239]]}}, "run_times": ["r²SCAN response to a field in our DFT code, 4 runs (100 to 103 atoms): 25 to 29 s each on one H100."]}